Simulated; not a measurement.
{"formula": "Ba2ZnSi2O7", "space_group": "C2/c", "property": "point defect", "of": {"defect": "interstitial H"}, "method": {"name": "HSE06 supercell at one k-point, with the atoms held where r²SCAN left them after a search in PBEsol, and corrected for its size", "program": "VASP 6.6.1, with our DFT code for the band gap and the permittivities, and pydefect 0.10.1 for the correction", "known_error": "Hydrogen's levels were 0.09 eV from measured ones on average in eight semiconductors, though in wide gaps it came out deep where a shallow state is also seen."}, "notes": ["Charges from +1 to −1 were calculated, in a supercell of 72 atoms whose images lie 9.6 Å apart. There, at one mean-value k-point, away from Γ, VASP relaxed eleven defect structures with PBEsol, and then, with r²SCAN, the best at each charge that the defect held. A relaxation stops, often at its first step in the second functional, once it is predicted to gain under 4 meV more in the first or 8 meV in the second, and that gain is counted. One that runs out of steps may have up to 50 meV left. The size correction (after Kumagai and Oba) uses a static permittivity of 7.6 to 9.8 by axis.", "Only its likeliest places were calculated, so a lower one may have been missed. Only the nearest neighbours are listed, so longer bonds may be left out.", "The remaining notes are on the crystal's structure and ground state.", "The gap in r²SCAN is typically 20 to 30% too narrow, by our tests."], "caution": "Some of these results are doubtful; see the notes after them.", "values": {"host_band_gap_eV": 5.92, "stable_charges": [1, -1], "transition_levels": [{"charges": "+1/-1", "above_valence_band_eV": 4.05, "below_conduction_band_eV": 1.87}]}, "structure": {"cell": {"a": 8.44, "b": 10.74, "c": 8.448, "beta": 111.07}, "sites": [["Ba", "8f", 0.2263, 0.0424, 0.4738], ["Zn", "4e", 0, 0.7416, 0.25], ["Si", "8f", 0.1141, 0.2816, 0.1371], ["O", "4e", 0, 0.3333, 0.25], ["O", "8f", 0.0286, 0.3525, 0.9555], ["O", "8f", 0.1093, 0.1323, 0.1322], ["O", "8f", 0.199, 0.1573, 0.7649]], "relaxed_in": "r²SCAN", "starting_structure": "a measured one from the Crystallography Open Database"}, "ground_state": {"method": "r²SCAN", "program": "our DFT code", "energy_above_hull_meV_per_atom": 0, "magnetic_order": "none"}, "notes_on_the_results": {"notes": ["VASP then ran HSE06 on three of the defect's structures and on the perfect cell, with the atoms held. Those are the states that were stable in r²SCAN or might become so, and the hybrid hasn't tested any other charge. The valence-band top is the perfect cell's highest level, moved by r²SCAN's step from its k-point to the true top, and the gap of 5.9 eV is HSE06's by our DFT code.", "As the Fermi level rises through the gap, the defect's charge goes from +1 to −1. (+1/−1) lies 4.05 eV above the valence-band top and 1.87 eV below the conduction-band bottom. It takes more than one electron at once (negative U), and there the charge 0 lies 1.29 eV higher.", "Counting from the valence-band top, the study from r²SCAN's energies, in the same gap, has (+1/−1) at 3.95 eV.", "At a charge of +1, it has 1 O at 1.11 Å. At a charge of −1, it has 1 Zn at 1.64 Å, and one O atom has moved 1.3 Å away from it.", "HSE06 often makes so wide a gap too narrow, by a few tenths of an eV or, in the widest, by over 2 eV, so levels may lie further from one edge or both than is given, and one just inside the true gap may be missed."]}, "run_times": {"this_property": ["Our DFT code, r²SCAN single point (24 atoms, 30 k-points): 13 s on 4 vCPUs (AMD EPYC).", "Our DFT code, HSE06 single point with band energies (24 atoms, 18 k-points, bands at 1 k-point): 77 s on 16 vCPUs (AMD EPYC).", "Our DFT code, r²SCAN single point with band energies (24 atoms, 63 k-points, bands at 4 k-points): 9 s on 16 vCPUs (AMD EPYC).", "Our DFT code, r²SCAN DFPT Γ-point phonons, permittivity and Born charges with their ground state (24 atoms, 30 k-points, further k-points of its own for the field's response): 55 s on 16 vCPUs (Intel Xeon).", "pydefect, finite-size charge corrections, 13 runs: 2 to 3 s each on 4 vCPUs (AMD EPYC), summing to 38 s.", "Its runs, timed or not, include those on the perfect crystal, and the semilocal search for the defect's structures."]}}